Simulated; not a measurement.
{"property": "binding energies and charge levels of a defect pair", "host": "germanium", "formula": "Ge", "space_group": "Fd-3m", "defect": "a vacancy of Ge next to an interstitial H", "symbol": "v_Ge–H_i", "method": "The defects' values and the gaps are calculated by DFT, and not measured. The main ones are the hybrid HSE06's, with r²SCAN's beside them where those were obtained. The program is the DFT code, a plane-wave PAW code, at 420 eV, with one mean-value k-point in each supercell. In every functional the cell is held at r²SCAN's lattice, and the host's sites and the distances between them are r²SCAN's. At each charge r²SCAN relaxed many starts in the small cell (sites, bonds made or broken, spins and random moves), and the best of those in the main cell. HSE06 then relaxed the best few at the charges that might be stable, with further starts where a carrier might settle on one atom. In the main cell the lowest states' energies add r²SCAN's change from that k-point to a 2×2×2 mesh. Charged cells have Kumagai and Oba's correction (Phys. Rev. B 89, 195205), by our own code, with the static permittivity. Band edges are the perfect crystal's in the same functional, a hybrid's from a coarse mesh plus r²SCAN's change to a fine one, and they aren't shifted to the measured gap. As a check of the size, r²SCAN's lowest structures were relaxed again in the large cell. There is no spin–orbit coupling, dispersion term or vibrational energy. Each run's spin is collinear and fixed. Open shells with no net spin were tried only on dangling bonds in a covalent crystal, or where some moments had turned over by themselves. Holes on separate anions were mostly tried only with parallel spins, so their net spin is undecided.", "known_error": "Against 60 measured levels of pairs, most of them in Si and none a deep one in an oxide, this method's HSE06 missed by 0.09 eV on average and by at most 0.42, so close levels or spins may be in the wrong order, and 14 of the 60 came out metastable or at or beyond a band's edge. Against 18 measured binding energies HSE06 missed by 0.21 eV on average and by at most 0.74, nearly always binding too strongly. Other functionals' values weren't checked against measurements. Levels in wide-gap oxides and nitrides are probably less sure, since they move with the share of exact exchange. The large cell moved about 95% of r²SCAN's levels and bindings by 0.09 eV or less, though it tends to move a layered host's further. Searching 61 defects again, with three times the random moves, found a lower state in HSE06 for 5 of them, by 0.2 to 0.5 eV, and at 7 of 183 stable charges.", "definitions": "The two parts are nearest neighbours of their kinds of site, and an interstitial lies beside its partner or on an atom beside it. A binding energy is the separate parts' energy less the pair's, so it's positive where they attract. At a fixed charge the parts share it in the cheapest way that their counted states allow, which may leave a hole (h⁺) or an electron (e⁻) to the crystal. At a given Fermi level each has its own stable charge, and electrons come and go at that level. A neutral defect is the lowest of its neutral state and its charged ones with their carriers given to the crystal, at the band's edge or self-trapped. Each charge has the lowest sites, shape and spin that were found for it, so a level may join states on unlike sites. Levels are thermodynamic. Stable charges, structures and unlabelled values are HSE06's. A level at or just beyond an edge is of a localised state, and may lie inside the real gap, above all where HSE06's is too narrow. Another functional's values are for the same charges, from its own valence band, and may lie outside its own gap. They're left out where no such state was obtained in it, or its lowest isn't counted. A state isn't counted if a carrier has over 30% of its weight spread on the far half of the atoms, so shallow, hydrogen-like levels are missing, and such a donor or acceptor shows as charged across the gap. Nor is one in which the host breaks down at an extreme charge, by joining its anions with more holes than the parts bring or by further atoms leaving their sites, though most that have a milder charge's shape do count, as do most pairs with v_O at +2. Such states weren't searched in full. A state's energy is its cell's less the perfect cell's, with its electrons exchanged at the valence band's top and no reservoir for its atoms. Its nearest atoms are in Å from its middle. An atom's moment is the spin in its share of the cell, which can be a neighbour's dangling bond's. A small v is a vacancy.", "notes_with_values_in_HSE06_unless_they_name_another_method": ["Some of these results are doubtful; see the notes after them."], "band_gap_eV": {"HSE06": 0.75, "r2SCAN": 0.35}, "binding_energies": {"at_fixed_charge": [{"reaction": "v_Ge(-1) + H_i(+1) → v_Ge–H_i(0)", "binding_eV": {"HSE06": 1.76, "r2SCAN": 1.68, "r2SCAN_in_the_large_cell": 1.72}}, {"reaction": "v_Ge(-2) + H_i(+1) → v_Ge–H_i(-1)", "binding_eV": {"HSE06": 1.93, "r2SCAN": 1.87, "r2SCAN_in_the_large_cell": 1.91}}, {"reaction": "v_Ge(-1) + H_i(-1) → v_Ge–H_i(-2)", "binding_eV": {"HSE06": 2.1, "r2SCAN": 1.93, "r2SCAN_in_the_large_cell": 1.98}}, {"reaction": "v_Ge(-2) + H_i(-1) → v_Ge–H_i(-3)", "binding_eV": {"HSE06": 1.84, "r2SCAN": 1.7, "r2SCAN_in_the_large_cell": 1.79}}], "by_fermi_level_in_HSE06": [{"fermi_level": "the valence band's top", "reaction": "v_Ge(0) + H_i(+1) + e⁻ → v_Ge–H_i(0)", "binding_eV": {"HSE06": 1.59}}, {"fermi_level": "mid-gap", "reaction": "v_Ge(-2) + H_i(+1) → v_Ge–H_i(-1)", "binding_eV": {"HSE06": 1.93}}, {"fermi_level": "the conduction band's bottom", "reaction": "v_Ge(-4) + H_i(-1) → v_Ge–H_i(-3) + 2 e⁻", "binding_eV": {"HSE06": 1.63}}], "between_neutral_defects_in_HSE06": {"binding_eV": {"HSE06": 2.26}, "with_their_carriers_in_the_crystal": []}}, "stable_charges_in_HSE06": [0, -1, -2, -3], "charge_transition_levels": [{"transition": "(0/-1)", "above_valence_band_eV": {"HSE06": 0.16, "r2SCAN": 0.05, "r2SCAN_in_the_large_cell": 0.04}, "below_conduction_band_in_HSE06_eV": 0.58}, {"transition": "(-1/-2)", "above_valence_band_eV": {"HSE06": 0.39, "r2SCAN": 0.26, "r2SCAN_in_the_large_cell": 0.27}, "below_conduction_band_in_HSE06_eV": 0.36}, {"transition": "(-2/-3)", "above_valence_band_eV": {"HSE06": 0.6, "r2SCAN": 0.47, "r2SCAN_in_the_large_cell": 0.43}, "below_conduction_band_in_HSE06_eV": 0.15}], "levels_at_or_just_beyond_an_edge_in_HSE06": [{"transition": "(+1/0)", "above_valence_band_eV": {"HSE06": -0.05, "r2SCAN": -0.11, "r2SCAN_in_the_large_cell": -0.1}, "below_conduction_band_in_HSE06_eV": 0.8}], "parts_alone": {"v_Ge": {"stable_charges_in_HSE06": [0, -1, -2, -3, -4], "charge_transition_levels": [{"transition": "(0/-1)", "above_valence_band_eV": {"HSE06": 0.17, "r2SCAN": 0.11, "r2SCAN_in_the_large_cell": 0.1}, "below_conduction_band_in_HSE06_eV": 0.58}, {"transition": "(-1/-2)", "above_valence_band_eV": {"HSE06": 0.33, "r2SCAN": 0.24, "r2SCAN_in_the_large_cell": 0.24}, "below_conduction_band_in_HSE06_eV": 0.42}, {"transition": "(-2/-3)", "above_valence_band_eV": {"HSE06": 0.58, "r2SCAN": 0.46, "r2SCAN_in_the_large_cell": 0.39}, "below_conduction_band_in_HSE06_eV": 0.17}, {"transition": "(-3/-4)", "above_valence_band_eV": {"HSE06": 0.71, "r2SCAN": 0.59, "r2SCAN_in_the_large_cell": 0.55}, "below_conduction_band_in_HSE06_eV": 0.04}], "levels_at_or_just_beyond_an_edge_in_HSE06": [{"transition": "(+1/0)", "above_valence_band_eV": {"HSE06": -0.02, "r2SCAN": -0.18, "r2SCAN_in_the_large_cell": -0.07}, "below_conduction_band_in_HSE06_eV": 0.77}]}, "H_i": {"stable_charges_in_HSE06": [1, -1], "charge_transition_levels": [{"transition": "(+1/-1)", "above_valence_band_eV": {"HSE06": 0.45, "r2SCAN": 0.28, "r2SCAN_in_the_large_cell": 0.29}, "below_conduction_band_in_HSE06_eV": 0.3}], "levels_of_metastable_charges_between": [{"transition": "(+1/0)", "above_valence_band_eV": {"HSE06": 0.67}, "below_conduction_band_in_HSE06_eV": 0.08}, {"transition": "(0/-1)", "above_valence_band_eV": {"HSE06": 0.23}, "below_conduction_band_in_HSE06_eV": 0.52}]}}, "states": [{"method": "HSE06, with r²SCAN's change to the finer mesh in its energy", "charge": 1, "stable_for_fermi_levels_eV": null, "net_spin_μB": 0, "structure": "One H lies between the sites, with 1 Ge at 1.54 Å. A 4-fold site of Ge is empty, 1.05 Å from the H.", "energy_eV": {"HSE06": 4282.896}, "of_which_Kumagai_Oba_correction_eV": -0.027}, {"method": "HSE06, with r²SCAN's change to the finer mesh in its energy", "charge": 0, "stable_for_fermi_levels_eV": [0.0, 0.16], "net_spin_μB": 1, "structure": "One H lies between the sites, with 1 Ge at 1.54 Å. A 4-fold site of Ge is empty, 1.06 Å from the H. Its largest moments, in μB, are 0.32 on Ge.", "energy_eV": {"HSE06": 4282.846}, "of_which_Kumagai_Oba_correction_eV": 0, "nearest_atoms": ["H 0.29 0.33 -0.29", "Ge 1.20 1.19 -1.20", "Ge 0.83 -1.69 1.49", "Ge -1.50 -1.70 -0.84", "Ge -1.63 0.94 1.61", "Ge 2.57 2.56 0.28", "Ge -0.28 2.56 -2.57", "Ge 2.56 -0.31 -2.56"]}, {"method": "HSE06, with r²SCAN's change to the finer mesh in its energy", "charge": -1, "stable_for_fermi_levels_eV": [0.16, 0.39], "net_spin_μB": 0, "structure": "One H lies between the sites, with 1 Ge at 1.54 Å. A 4-fold site of Ge is empty, 1.08 Å from the H.", "energy_eV": {"HSE06": 4283.01}, "of_which_Kumagai_Oba_correction_eV": 0.134, "nearest_atoms": ["H -0.28 0.37 0.28", "Ge -1.22 1.15 1.22", "Ge 1.48 0.78 -1.49", "Ge 1.40 -1.76 0.80", "Ge -0.80 -1.76 -1.40", "Ge -2.59 2.53 -0.26", "Ge 0.26 2.53 2.59", "Ge -2.57 -0.37 2.58"], "next_state_found": {"method": "HSE06, with r²SCAN's change to the finer mesh in its energy", "higher_by_eV": {"HSE06": 0.03}, "net_spin_μB": 2, "structure": "One H lies between the sites, with 1 Ge at 1.54 Å. A 4-fold site of Ge is empty, 1.08 Å from the H. Its largest moments, in μB, are 0.30 on Ge, 0.29 on Ge and 0.15 on Ge."}}, {"method": "HSE06, with r²SCAN's change to the finer mesh in its energy", "charge": -2, "stable_for_fermi_levels_eV": [0.39, 0.6], "net_spin_μB": 1, "structure": "One H lies between the sites, with 1 Ge at 1.54 Å. A 4-fold site of Ge is empty, 1.07 Å from the H. Its largest moments, in μB, are 0.16 on Ge and 0.16 on Ge.", "energy_eV": {"HSE06": 4283.398}, "of_which_Kumagai_Oba_correction_eV": 0.382, "nearest_atoms": ["H -0.29 0.35 0.29", "Ge -1.21 1.17 1.21", "Ge 1.47 0.77 -1.47", "Ge -0.82 -1.62 -1.47", "Ge 1.47 -1.62 0.83", "Ge -2.58 2.53 -0.28", "Ge 0.28 2.53 2.58", "Ge -2.56 -0.35 2.56"]}, {"method": "HSE06, with r²SCAN's change to the finer mesh in its energy", "charge": -3, "stable_for_fermi_levels_eV": [0.6, 0.75], "net_spin_μB": 0, "structure": "One H lies between the sites, with 1 Ge at 1.54 Å. A 4-fold site of Ge is empty, 1.06 Å from the H.", "energy_eV": {"HSE06": 4283.998}, "of_which_Kumagai_Oba_correction_eV": 0.748, "nearest_atoms": ["H 0.29 0.29 0.34", "Ge 1.21 1.20 1.18", "Ge -1.45 -1.45 0.74", "Ge 0.82 -1.50 -1.49", "Ge -1.50 0.82 -1.49", "Ge -0.30 2.57 2.53", "Ge 2.57 -0.30 2.53", "Ge 2.56 2.56 -0.34"]}], "search": {"charges_tried": [-5, -4, -3, -2, -1, 0, 1, 2, 3], "r2SCAN_relaxations_in_the_small_cell": 563, "r2SCAN_relaxations_in_the_main_cell": 56, "HSE06_relaxations": 8}, "host_crystal": {"lattice": "relaxed in r²SCAN", "primitive_cell_Å": ["0.0000 2.8377 -2.8377", "-2.8373 -2.8377 0.0000", "0.0000 2.8377 2.8377"], "atoms_Å": ["Ge -2.1280 0.7094 -2.1283", "Ge -0.7093 2.1283 2.1283"], "static_permittivity_in_r2SCAN_xx_yy_zz": [17.6, 17.6, 17.6], "supercells": {"small": {"atoms": 64, "nearest_image_Å": 11.3}, "main": {"atoms": 216, "nearest_image_Å": 17.0, "matrix": [[3, 6, 3], [3, 0, 3], [3, 0, -3]], "k_point": [0.23, -0.23, -0.25]}, "large": {"atoms": 440, "nearest_image_Å": 23.7}}}, "notes_on_the_results": {"notes_with_values_in_HSE06_unless_they_name_another_method": ["v_Ge–H_i(-1) has another spin within 0.1 eV, so its spin is undecided.", "v_Ge(0) has another spin within 0.1 eV, so its spin is undecided.", "v_Ge(-1) has another spin within 0.1 eV, so its spin is undecided.", "v_Ge(-2) has another spin within 0.1 eV, so its spin is undecided."]}, "run_times": ["search of many r²SCAN relaxations, four at a time, in the small cell, 14 runs (63 to 65 atoms): 1,345 to 2,724 s each on 16 vCPUs (AMD EPYC).", "r²SCAN relaxation, in the main cell: 79 s on 32 vCPUs (AMD EPYC).", "r²SCAN relaxation, in the main cell, 56 runs: 6 to 19 s each on one H100.", "HSE06 band edges, in the primitive cell (2 atoms): 10 s on 32 vCPUs (AMD EPYC).", "r²SCAN band edges, in the primitive cell, 2 runs (2 atoms): 6 to 20 s each on 32 vCPUs (AMD EPYC).", "HSE06 relaxation, in the main cell, 9 runs: 16 to 80 s each on one H100.", "r²SCAN single point, in the main cell on 2×2×2 k-points: 239 s on 32 vCPUs (AMD EPYC).", "r²SCAN single point, in the main cell on 2×2×2 k-points, 19 runs: 10 to 22 s each on one H100.", "r²SCAN single point, in the main cell, 6 runs: 5 to 9 s each on one H100.", "r²SCAN relaxation, in the large cell, 6 runs: 14 to 74 s each on one H100."]}